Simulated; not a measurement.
{"formula": "Lu3Ga5", "space_group": "Pnma", "property": "relaxed structure and formation energy", "method": {"name": "r²SCAN", "program": "our DFT code", "known_error": "On alloys and other crystals with few anions or none in our tests, it missed measured formation enthalpies by 0.05 eV per atom and volumes by 1.5% on average. Its competing phases and elements may have used any of our builds. Put on one zero, their energies agreed within 0.13 meV per atom in nine of ten, but about one magnetic run in fifty ended in another state."}, "notes": ["The hull is built from a list of measured and predicted phases of these elements, in the same method. Most of those were relaxed by a learned potential and then loosely by DFT, which in a few left the potential's cell as it was.", "The states at the Fermi level are averaged over about 0.1 eV.", "A label such as Lu1 counts that element's sites, in the structure's order.", "The formation energy is relative to hcp Lu (ferromagnetic in r²SCAN, unlike the real metal; the moments lower that metal by about 25 meV per Lu atom) and α-Ga."], "structure": {"cell": {"a": 11.146, "b": 9.435, "c": 5.963}, "sites": [["Lu", "4c", 0.075, 0.25, 0.1515], ["Lu", "8d", 0.148, 0.511, 0.6091], ["Ga", "4c", 0.0061, 0.25, 0.6242], ["Ga", "4c", 0.251, 0.25, 0.8235], ["Ga", "4c", 0.2995, 0.25, 0.3959], ["Ga", "8d", 0.0906, 0.5527, 0.1262]], "relaxed_in": "r²SCAN", "before_relaxation": {"source": "a calculated one from the Materials Project", "space_group": "Pnma", "cell": {"a": 11.147, "b": 9.434, "c": 5.963}, "sites": [["Lu", "4c", 0.0745, 0.25, 0.1511], ["Lu", "8d", 0.148, 0.5107, 0.6097], ["Ga", "4c", 0.0062, 0.25, 0.6253], ["Ga", "4c", 0.2509, 0.25, 0.8245], ["Ga", "4c", 0.2994, 0.25, 0.3958], ["Ga", "8d", 0.0911, 0.5527, 0.1265]]}}, "values": {"formation_energy_eV_per_atom": -0.662, "energy_above_hull_meV_per_atom": 0, "cohesive_energy_eV_per_atom": 4.06, "band_gap_eV": 0.0, "states_at_fermi_level_per_eV_per_atom": 0.45, "unenhanced_sommerfeld_coefficient_mJ_per_K2_per_mol_of_atoms": 1.05, "density_g_per_cm3": 9.25, "volume_Å3_per_atom": 19.6, "magnetic_order": "none", "dimensions_of_bonding": 3, "is_polar": false, "nearest_neighbours_Å": {"Ga–Ga": 2.61, "Lu–Ga": 2.77}, "neighbours": {"Lu1": "9 Ga at 2.77 to 3.24 Å", "Lu2": "10 Ga at 2.89 to 3.25 Å and 5 Lu (1 at 3.55, 1 at 3.65 and 3 at 3.76 Å)", "Ga1": "4 Ga (2 at 2.62, 1 at 2.86 and 1 at 2.98 Å) and 6 Lu at 2.92 to 3.24 Å", "Ga2": "5 Ga at 2.61 to 2.98 Å and 5 Lu (1 at 2.77, 2 at 3.00 and 2 at 3.04 Å)", "Ga3": "3 Ga (1 at 2.61 and 2 at 2.62 Å) and 6 Lu at 2.89 to 3.25 Å", "Ga4": "4 Ga (2 at 2.62, 1 at 2.71 and 1 at 2.82 Å) and 6 Lu at 2.87 to 3.17 Å"}, "lowest_mixture_of_other_formulas": [{"formula": "LuGa2", "space_group": "P6/mmm", "share_of_atoms": 0.75, "formation_energy_eV_per_atom": -0.636, "structure_is_by_analogy": true}, {"formula": "LuGa", "space_group": "Cmcm", "share_of_atoms": 0.25, "formation_energy_eV_per_atom": -0.686, "structure_is_from": "the Materials Project"}], "energy_above_that_mixture_meV_per_atom": -13}, "notes_on_the_results": {"notes": ["DFT reaches this structure both by itself and after a learned potential has taken the relaxation's first steps. No distortion of lower symmetry was looked for, except any that an order of spins or orbitals brings, so the crystal may be unstable against one.", "An estimate puts this formula's other structure higher. It rests on a stored DFT result in VASP's r²SCAN, shifted by a fit to the scale of our DFT code's r²SCAN. Only the shift depends on a structure that a learned potential relaxed. The nearest is in space group Cmcm, and is estimated to lie about 5 meV per atom higher.", "The relaxed crystal is itself among the listed phases, one from the Materials Project, and the Materials Project or the COD lists a sample in its space group.", "No lower state came from starting with parallel spins."]}, "run_times": {"relaxation_and_ground_state": ["The learned potential PET-MAD, first guess at the structure, which DFT may not use (32 atoms): 9 s on 4 vCPUs (AMD EPYC).", "Our DFT code, r²SCAN single point, 2 runs (32 atoms, 16 k-points, spin-polarised): 97 s to 1.8 min each on 4 vCPUs (Intel Xeon).", "Our DFT code, r²SCAN single point, 4 runs (32 atoms): from 15 s (48 k-points, spin-polarised, light settings) to 25 s (48 k-points, light settings) on 16 vCPUs, summing to 76 s.", "Our DFT code, r²SCAN relaxation, 2 runs (32 atoms): 21 s (24 k-points, 3 steps) and 69 s (60 k-points, 8 steps) on 16 vCPUs (Intel Xeon).", "Our DFT code, r²SCAN single point with band energies (32 atoms, 90 k-points, bands at 87 k-points): 32 s on 16 vCPUs (AMD EPYC).", "Together these used 67 vCPU-minutes."]}}